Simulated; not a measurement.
{"material": "Pca2₁ ZrO₂(100) on Im-3m Mo(100)", "what": "A dielectric film's permittivity, and the inverse capacitance of its ideal interface, calculated in r²SCAN+rVV10", "check_against_measurements": "The interface capacitance from this method failed its check against measurements, so it is only an ideal, abrupt interface's and shouldn't be taken for a real device's. On six measured capacitors it did worse than guessing, being about 60 m²/F too low for two of amorphous Al₂O₃, for which sapphire stood in, and from 7 too low to 9 too high for the others. The permittivities were far better than guessing, but also missed the bars that were set beforehand: the static one through a few crystals with soft modes, and the electronic one narrowly.", "cell": {"method": "Both lattices are from r²SCAN+rVV10 in VASP, and the electrode is strained to fit the film. This is the pair's smallest fit, whose faces needn't be those that would grow. The learned potential PET-MAD, with D3's dispersion, relaxed 32 placings and chose the endings and how the two lie. r²SCAN+rVV10 in our DFT code then relaxed the stack to 0.01 eV/Å, within any symmetry that it nearly had, and with the electrode's last 3 Å held where that potential left it. The DFT runs have no spin. It wasn't searched for unstable modes, and nothing tests whether the two would react.", "film": {"bulk_lattice_lengths_A": [5.272, 5.064, 5.085], "atoms": 108, "thickness_between_outer_atoms_A": 23.3, "plane_at_the_interface_before_relaxing": "2 O"}, "electrode": {"bulk_lattice_lengths_A": [3.149, 3.149, 3.149], "atoms": 35, "thickness_between_outer_atoms_A": 9.1, "plane_at_the_interface_before_relaxing": "5 Mo", "strain_in_the_plane": "+2.1% and +1.7%"}, "shortest_distance_across": "1.97 Å, from the electrode's Mo to the film's O"}, "definitions": "The permittivity is along the film's normal. For a film of thickness t, 1/C per area is t/(ε ε₀) plus this one interface's inverse capacitance, and a capacitor's other interface adds its own. t counts from where the film would begin if all its atoms had the density of its middle, and each Å by which that plane is moved into the film adds 11.29/ε m²/F. A negative value only means that the film acts thinner than t. The added oxide thickness is the same quantity in Å of SiO₂. The electrode's imperfect screening is included. A small part of that, the Fermi level's rise within its bands, was worked out from its levels outside the program. Here t counts from 1.30 Å above the electrode's highest atom. Our DFT code's own output counts t from the input's dielectric_boundary, midway between the two sides, and lacks that small part, so it prints another value.", "with_relaxed_ions": {"method": "r²SCAN+rVV10, on 4×4 k-points with 0.15 eV of Gaussian smearing. A charged sheet over the film draws in 3×10¹² electrons per cm², and the values come from a straight line through the potential's change in the film. The ions relax in its field, at 0 K, with the film free along its normal and in shear but clamped in its plane. Constant forces cancel those that the first relaxation left.", "program": "Our DFT code (PAW, 500 eV)", "known_error": "The permittivity was a median of 4% from measurements at room temperature, on 39 crystals, but four of the five measured above 30 came out 18 to 110% too high. The inverse capacitance failed its check, and in trials on about 40 stacks a thicker film, a tighter relaxation or an electrode's finer k-mesh moved it by up to 0.8 m²/F, but for one that then fell into another structure.", "warnings": ["Some of these results are doubtful; see the notes after them."], "errors_from_the_lines_bend_and_any_leak_alone": {"permittivity": 0.3, "inverse_capacitance_m2_per_F": 0.09}, "static_permittivity": 21.0, "inverse_interface_capacitance_m2_per_F": -0.3, "added_oxide_thickness_A": -0.1, "notes_on_the_results": {"warnings": ["The gate stack's results may be inaccurate because the permittivity varies by 1.3% near the middle of the film. Use a thicker film of one material."]}}, "with_frozen_ions": {"method": "r²SCAN+rVV10, on 4×4 k-points with 0.15 eV of Gaussian smearing. A charged sheet over the film draws in 3×10¹² electrons per cm², and the values come from a straight line through the potential's change in the film. The ions are frozen.", "program": "Our DFT code (PAW, 500 eV)", "known_error": "The permittivity was 5% too high on average, against 36 measured crystals. This inverse capacitance wasn't compared with measurements. A k-mesh twice as fine moved it by up to 0.3 m²/F on ten electrodes. VASP repeated it within 0.5 on five of the six stacks that had a value in both codes.", "errors_from_the_lines_bend_and_any_leak_alone": {"permittivity": 0.03, "inverse_capacitance_m2_per_F": 0.2}, "electronic_permittivity": 4.91, "inverse_interface_capacitance_m2_per_F": -1.5, "added_oxide_thickness_A": -0.5}, "bulk_crystal": {"method": "The dielectric response of the film's bulk crystal in r²SCAN+rVV10, along the film's normal, at 0 K and in a fixed cell", "program": "our DFT code", "known_error": "Against measurements, the electronic value was 5% too high on average (41 crystals). The static one was a median of 5% off (43), but up to 60% too high where a mode is soft, and over three times too high in rutile.", "pressure_at_this_lattice_GPa": -0.3, "static_permittivity": 21.5, "electronic_permittivity": 4.96}, "structure": {"about": "As relaxed above. The first 108 atoms are the film's.", "cell_in_the_plane_A": [[5.064, 5.085], [-5.064, 5.085]], "symbols": "O O Zr Zr O O O O Zr Zr O O O O Zr Zr O O O O Zr Zr O O O O Zr Zr O O O O Zr Zr O O O O Zr Zr O O O O Zr Zr O O O O Zr Zr O O O O Zr Zr O O O O Zr Zr O O O O Zr Zr O O O O Zr Zr O O O O Zr Zr O O O O Zr Zr O O O O Zr Zr O O O O Zr Zr O O O O Zr Zr O O Mo Mo Mo Mo Mo Mo Mo Mo Mo Mo Mo Mo Mo Mo Mo Mo Mo Mo Mo Mo Mo Mo Mo Mo Mo Mo Mo Mo Mo Mo Mo Mo Mo Mo Mo", "positions_A": "-0.02 8.95 39.90; -2.59 6.26 39.72; 1.18 2.59 38.96; -1.28 5.07 38.81; 2.68 3.54 38.09; 0.05 1.31 37.86; 0.06 3.84 37.29; -2.35 6.01 37.00; -1.26 7.66 36.35; -3.91 5.10 36.08; 2.19 3.39 35.45; -0.20 6.38 35.09; -0.21 8.92 34.71; -2.88 5.90 34.31; 1.14 2.57 33.71; -1.24 5.10 33.41; 2.81 3.33 32.83; 0.12 1.29 32.38; 0.13 3.83 32.11; -2.25 5.85 31.64; -1.24 7.66 31.08; -3.93 5.11 30.76; 2.14 3.30 30.20; -0.23 6.37 29.72; -0.24 8.91 29.48; -2.92 5.83 28.99; 1.13 2.57 28.44; -1.23 5.11 28.12; 2.82 3.29 27.57; 0.13 1.29 27.08; 0.14 3.83 26.85; -2.24 5.83 26.35; -1.23 7.65 25.80; -3.93 5.11 25.49; 2.14 3.29 24.92; -0.23 6.37 24.44; -0.24 8.91 24.21; -2.91 5.83 23.71; 1.13 2.56 23.16; -1.24 5.11 22.84; 2.82 3.28 22.25; 0.11 1.28 21.84; 0.18 3.82 21.55; -2.25 5.81 21.01; -1.15 7.62 20.56; -3.95 5.10 20.12; 2.34 3.35 19.46; -0.17 6.31 19.23; -0.20 8.82 18.93; -3.06 5.63 18.23; 0.02 2.21 17.44; -1.28 5.22 17.64; 1.75 2.88 16.59; 4.41 5.46 16.88; -0.02 3.87 39.90; 2.47 6.26 39.72; 1.18 7.67 38.96; 3.79 5.07 38.81; -2.38 3.54 38.09; 0.05 6.39 37.86; 0.06 8.92 37.29; 2.71 6.01 37.00; -1.26 2.57 36.35; 1.16 5.10 36.08; -2.87 3.39 35.45; -0.20 1.29 35.09; -0.21 3.83 34.71; 2.18 5.90 34.31; 1.14 7.66 33.71; 3.82 5.10 33.41; -2.26 3.33 32.83; 0.12 6.37 32.38; 0.13 8.91 32.11; 2.81 5.85 31.64; -1.24 2.57 31.08; 1.13 5.11 30.76; -2.92 3.30 30.20; -0.23 1.29 29.72; -0.24 3.83 29.48; 2.14 5.83 28.99; 1.13 7.65 28.44; 3.83 5.11 28.12; -2.24 3.29 27.57; 0.13 6.37 27.07; 0.14 8.92 26.85; 2.83 5.83 26.35; -1.23 2.57 25.80; 1.13 5.11 25.48; -2.93 3.29 24.94; -0.23 1.29 24.44; -0.23 3.83 24.20; 2.15 5.83 23.71; 1.14 7.65 23.17; 3.83 5.10 22.84; -2.22 3.28 22.32; 0.12 6.36 21.83; 0.17 8.92 21.58; 2.80 5.82 21.04; -1.22 2.57 20.56; 1.17 5.00 20.15; -2.92 3.21 19.64; -0.23 1.32 19.29; -0.29 3.82 18.88; 1.97 5.62 18.17; 1.25 7.53 17.92; 3.22 4.00 17.64; -1.94 3.12 17.13; -0.65 7.22 16.95; -3.02 6.46 6.00; -4.02 4.42 7.31; -3.01 6.46 8.95; -4.02 4.43 10.47; -3.01 6.46 12.02; -4.03 4.43 13.59; -2.97 6.49 15.00; 4.07 5.45 6.00; 3.07 3.41 7.31; 4.08 5.44 8.95; 3.07 3.41 10.46; 4.08 5.45 11.98; 3.10 3.41 13.54; 4.04 5.40 14.95; -2.00 3.41 6.00; 2.05 6.46 7.31; -2.00 3.41 8.95; 2.05 6.46 10.47; -2.00 3.41 12.03; 2.03 6.46 13.60; -2.05 3.49 15.09; 0.02 7.48 6.00; -0.98 5.44 7.31; 0.03 7.48 8.95; -0.98 5.44 10.48; 0.03 7.47 12.00; -0.98 5.44 13.63; 0.00 7.47 15.00; 1.03 4.43 6.00; 0.03 2.39 7.31; 1.04 4.43 8.95; 0.03 2.39 10.47; 1.04 4.42 12.03; 0.00 2.41 13.62; 1.12 4.28 15.07"}, "run_times": ["structure search with the learned potential PET-MAD and D3 (143 atoms): 250 s on 16 vCPUs (AMD EPYC).", "r²SCAN+rVV10 relaxation of the stack in our DFT code (143 atoms): 407 s on 32 vCPUs (AMD EPYC).", "r²SCAN+rVV10 gating of the stack with frozen ions in our DFT code (143 atoms): 487 s on 32 vCPUs (AMD EPYC).", "r²SCAN+rVV10 gating of the stack with relaxed ions in our DFT code (143 atoms): 1,303 s on 60 vCPUs (AMD EPYC).", "r²SCAN+rVV10 dielectric response of the bulk crystal in our DFT code (12 atoms): 41 s on 16 vCPUs (AMD EPYC)."]}